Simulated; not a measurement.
{"formula": "Ni2NbAl", "space_group": "Fm-3m", "property": "relaxed structure and ground state", "method": {"name": "revPBE+D3", "program": "dft", "in_general": "The crystal is relaxed with density functional theory in a plane-wave PAW code, using revPBE+D3, with spin. That is revPBE, a GGA functional, with the D3(BJ) correction for dispersion forces. DFT starts from a learned potential's guess (PET-MAD or PET-OMat) where that lies near the starting structure, and from the starting structure too where the guess goes far. A few collinear magnetic orders are tried wherever a moment survives, and the relaxation keeps the starting symmetry unless such an order lowers it. All this is at 0 K, for perfectly ordered crystals, without zero-point energy, spin–orbit coupling or a Hubbard U."}, "structure": {"cell": {"a": 5.894}, "sites": [["Ni", "8c", 0.25, 0.25, 0.25], ["Nb", "4a", 0, 0, 0], ["Al", "4b", 0.5, 0.5, 0.5]], "relaxed_in": "revPBE+D3", "starting_structure": "a calculated one from the Materials Project", "before_relaxation": {"space_group": "Fm-3m", "cell": {"a": 5.961}, "sites": [["Ni", "8c", 0.25, 0.25, 0.25], ["Nb", "4a", 0, 0, 0], ["Al", "4b", 0.5, 0.5, 0.5]]}}, "values": {"volume_Å3_per_atom": 12.8, "density_g_per_cm3": 7.7, "formation_energy_eV_per_atom": -0.459, "band_gap_eV": 0.0, "magnetic_order": "none"}, "notes_on_the_results": {"notes": ["Relaxed Ni₂NbAl: space group Fm-3m, 4 atoms in the primitive cell, 12.80 Å³ per atom, 7.70 g/cm³", "Neighbours: Ni has 4 Al at 2.55 Å, 4 Nb at 2.55 Å and 6 Ni at 2.95 Å. Nb has 8 Ni at 2.55 Å and 6 Al at 2.95 Å. Al has 8 Ni at 2.55 Å and 6 Nb at 2.95 Å.", "Formation energy: −0.459 eV per atom, from ferromagnetic fcc Ni (space group Fm-3m), bcc Nb (space group Im-3m) and fcc Al (space group Fm-3m).", "Magnetism: no moments. No lower state came from starting with parallel or opposed spins.", "Band gap (revPBE+D3): none, so it is a metal. The density of states at the Fermi level, averaged over about 0.1 eV, is 0.57 per eV per atom."]}, "run_times": {"this_calculation": ["revPBE+D3 single point, 16 runs: from 3 s (4 atoms, 9×9×9 k-mesh, light settings) to 8 s (8 atoms, 432 k-points, spin-polarised, light settings) on 4 vCPUs (AMD EPYC), summing to 76 s.", "revPBE+D3 relaxation, 2 runs (4 atoms): 5 s (9×9×9 k-mesh, 6 steps) and 7 s (16×16×16 k-mesh, 4 steps) on 4 vCPUs (AMD EPYC).", "revPBE+D3 single point with band energies (4 atoms, 1,024 k-points, bands at 145 k-points): 4 s on 4 vCPUs (AMD EPYC).", "s-dftd3, D3 dispersion energies at several volumes (4 atoms): 1 s on 4 vCPUs (AMD EPYC).", "Together these used 6.2 vCPU-minutes."]}}